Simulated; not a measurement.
{"formula": "Ta2CTe2", "space_group": "R-3m", "property": "electric field gradients and quadrupole couplings", "method": {"name": "r²SCAN+rVV10", "program": "dft", "known_error": "In our tests on 74 crystals, 83 quadrupole couplings of various elements lay typically 10% from the measured ones, and within 25% four times in five, though small ones can be far off."}, "notes": ["The gradients are for atoms at rest. Vzz is the tensor's principal value of largest size. A coupling is the size of eQVzz/h, for the isotope's tabulated quadrupole moment Q (Stone, IAEA, INDC(NDS)-0833, 2021).", "Spin–orbit coupling is left out, which can move the gradients at and beside Ta and Te. In our tests it moved some heavy elements' by next to nothing, and Bi's in Bi₂Se₃ by over half."], "caution": "Some of these results are doubtful; see the notes after them.", "values": {"sites": {"Ta": {"Vzz_1e21_V_per_m2": -4.31, "asymmetry": 0.0, "Vzz_axis": "along c", "isotope": "181Ta", "quadrupole_coupling_size_MHz": 330, "highest_NQR_line_MHz": 70.8}, "C": {"Vzz_1e21_V_per_m2": -0.04}, "Te": {"Vzz_1e21_V_per_m2": -14.8, "asymmetry": 0.0}}}, "structure": {"cell": {"a": 3.42, "c": 29.803}, "sites": [["Ta", "6c", 0, 0, 0.3701], ["C", "3a", 0, 0, 0], ["Te", "6c", 0, 0, 0.2292]], "relaxed_in": "r²SCAN+rVV10", "starting_structure": "a guess, made by putting other elements into another crystal's structure, and relaxing or resizing it with learned potentials"}, "ground_state": {"method": "r²SCAN+rVV10", "program": "dft", "energy_above_hull_meV_per_atom": 9, "magnetic_order": "none"}, "notes_on_the_results": {"notes": ["By Löwdin's projections, Ta's d orbitals hold 3.97 electrons, and dxy + dx²−y² − (dxz + dyz)/2 − dz² is −0.05, with z along the axis of Vzz. These counts move charge from anions to cations, so they compare only between sites with like neighbours, and to about 0.03 electron. A positive imbalance makes Vzz more positive, but uneven p orbitals, which aren't counted, often outweigh it.", "At C and Te, a coarser mesh of k-points may change the gradient by up to a quarter, or by 0.04 × 10²¹ V/m² where it is small.", "At C the asymmetry comes out as 0.00. Only Vzz is given as a value, and it shows only that the gradient is near zero, since in a metal so small a one may be mostly the k-mesh's noise.", "The remaining notes are on the crystal's structure and ground state.", "The crystal lies 9 meV per atom above another structure of this formula, one built by analogy with a form of Ta₂CS₂, in space group P-3m1."]}, "run_times": {"this_property": ["r²SCAN+rVV10 single point with electric field gradients (5 atoms, 4,563 k-points): 22 s on 16 vCPUs (Intel Xeon).", "r²SCAN+rVV10 single point with electric field gradients (5 atoms, 2,000 k-points): 27 s on 4 vCPUs (Intel Xeon).", "r²SCAN+rVV10 single point (5 atoms, 1,024 k-points): 21 s on 4 vCPUs (Intel Xeon).", "Together these used 9.1 vCPU-minutes."]}}